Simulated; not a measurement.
{"formula": "NaSrPO4", "space_group": "Pnma", "property": "orbital make-up of the electronic states", "method": {"name": "r²SCAN, with Löwdin's projections of the states", "program": "our DFT code", "known_error": "In our tests on 61 crystals, our DFT code and VASP agreed within 0.05 eV on a centre and 1 point on a share nine times in ten, but another choice of orbitals often changes a share by 10 to 60% of itself, and typically moves a centre by 0.1 eV, or by 0.3 for an early metal's d and 0.7 for a metal's p."}, "notes": ["Our DFT code projects the states on free atoms' orbitals, made orthogonal by Löwdin's method, and our own script averages over energy, so counts and shares are approximate.", "A shell's centre is the mean energy of the middle 80% of its filled states, over all its element's atoms, and its marks are the means around their 10% and 90% points. Its count includes its share of the bonds, so a formally empty shell has one too.", "What a shell has below the lowest energy that is counted, as in the 2s bands of N, O and F, is left out, so its count can be short.", "Energies are from the valence-band top, and states are counted down to −12 eV. A shell may have gaps between its marks, so its centre is a mean and needn't be a level. Weight in a distant band can pull a mark far out, and the centre too.", "The shares of the highest filled and the lowest empty state are means over any states that are degenerate with them. Those within 0.3 eV can differ, since a flatter band nearby can outweigh that state.", "The empty d shell of Sr is projected on for the shares, and not for the counts.", "The d shell of Sr is wide enough to take in part of the neighbours' states, so its weight in the filled states can be too high.", "The remaining notes are on the crystal's structure and ground state.", "The gap in r²SCAN is typically 20 to 30% too narrow, by our tests."], "caution": "Some of these results are doubtful; see the notes after them.", "structure": {"cell": {"a": 7.041, "b": 5.425, "c": 9.723}, "sites": [["Na", "4c", 0.1675, 0.25, 0.0565], ["Sr", "4c", 0.4967, 0.25, 0.8009], ["P", "4c", 0.2263, 0.25, 0.4204], ["O", "4c", 0.0076, 0.25, 0.4258], ["O", "4c", 0.3094, 0.25, 0.5684], ["O", "8d", 0.2032, 0.5166, 0.8464]], "relaxed_in": "r²SCAN", "starting_structure": "a calculated one from the Materials Project"}, "values": {"filled_shells": {"P 3p": {"electrons_per_atom": 1.0, "centre_eV": -4.63, "lower_mark_eV": -5.0, "upper_mark_eV": -3.2}, "O 2p": {"electrons_per_atom": 5.1, "centre_eV": -2.28, "lower_mark_eV": -5.2, "upper_mark_eV": -0.3}}, "shares_within_0.3_eV_of_the_valence_band_top_percent": {"O 2p": 98, "Sr 4d": 1, "the rest": 1}, "shares_within_0.3_eV_of_the_conduction_band_bottom_percent": {"Sr 4d": 7, "O 2p": 2, "the rest": 90}, "shares_of_the_highest_filled_state_percent": {"O 2p": 99, "the rest": 1}, "shares_of_the_lowest_empty_state_percent": {"Sr 4d": 6, "O 2p": 1, "the rest": 93}}, "ground_state": {"method": "r²SCAN", "program": "our DFT code", "energy_above_hull_meV_per_atom": 6, "magnetic_order": "none"}, "notes_on_the_results": {"notes": ["The rest of the states lies in shells that aren't named, such as most elements' outer s, or in no orbital, as between the atoms. At the conduction-band bottom it is so large that the named shells are a poor description. Most metals' empty p shells aren't projected on, so their neighbours' counts and shares take in part of that weight.", "The remaining notes are on the crystal's structure and ground state.", "The crystal lies 6 meV per atom above another structure of this formula, one built by analogy with a form of NaSrVO₄, in space group P2_1/c."]}, "run_times": {"this_property": ["Our DFT code, r²SCAN single point with density of states, 2 runs (28 atoms, 60 k-points, 480-point k-mesh for the density of states): 37 to 88 s each on 16 vCPUs.", "Of these, the runs added for the analysis of the shells (methods run: r²SCAN) used 23 vCPU-minutes.", "Of these, the runs added for the analysis of the band edges (methods run: r²SCAN) used 9.9 vCPU-minutes.", "A calculation may also rest on runs that weren't added for it."]}}